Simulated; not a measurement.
{"material": "amorphous Ta₅₆Si₃₄Hf₁₀ oxide", "family": "amorphous high-κ oxides", "design": {"base": "Ta", "second": "Si", "second_percent": 34, "third": "Hf", "third_percent": 10, "fourth": null, "fourth_percent": 0, "nitrogen": 0}, "nominal_atomic_percent": {"Hf": 3.05, "O": 69.51, "Si": 10.37, "Ta": 17.07}, "method": "One cell of this glass, which learned potentials quenched from the melt and DFT then relaxed. One cell's values scatter about the glass's. Springs kept the hot anions from pairing. So fast a quench leaves more disorder than a real glass has, and the composition may really crystallise or unmix. VASP then calculated the cells in r²SCAN+rVV10 at one k-point, without spin. A cell counts as relaxed if no force is over 0.15 eV/Å. A learned potential proposes how the ions follow a strain or a field, and directions in which it slides are pinned. That can leave one cell's modulus a fifth too high. The moduli are Voigt's averages, an upper bound. Neighbours are counted within 1.32 times the cation's usual distance to its three nearest anions, and their means are over the cations. The mean bond length averages each kind of bond's median. The formation energy is from the elements' crystals and molecules, whose runs had their own cutoff and k-meshes, with no correction. The electrons' responses are plain r²SCAN's. The spectrum is of independent electrons on a finer mesh, with the empty bands raised by HSE06's shift. Tauc's line is fitted where α is 30,000 to 200,000 per cm, and no gap is given where it ends well below the cells' lowest transitions. The index is at 633 nm, from ε∞ in a finite field, with that spectrum's dispersion.", "check_against_measurements": {"summary": "Against measurements on dense films and bulk glasses of oxides and oxynitrides, this method's mean error, and its root-mean-square error in a change, were: density 1% low and 5% (45 cases); Young's modulus 18% low and 21% (29 cases); index 1% high and 3% (34 cases); dielectric constant κ 3% low and 37% (76 cases); Tauc gap 13% low and 23% (31 cases, and 1 with no value). Over amorphous materials of all sorts, they were 1% high and 2% for 50 bond lengths, and 1% high and 13% for 53 coordination numbers. No formation energy or thermal conductivity was compared.", "properties": {"density": {"bar": "met", "least_change_taken_as_resolved": "12%"}, "Young's modulus": {"bar": "missed, with an error in a change of 21% (23% among films), against a bar of 11% and 64% for predicting no change", "least_change_taken_as_resolved": "26%"}, "refractive index": {"bar": "missed, with an error in a change of 4.1% among films, against a bar of 3.5% and 19% for predicting no change", "least_change_taken_as_resolved": "7%"}, "dielectric constant κ": {"bar": "missed, with an error in a change of 37% (45% among films), against a bar of 15% and 90% for predicting no change", "least_change_taken_as_resolved": "57%"}, "Tauc gap": {"bar": "missed, with an error in a change of 23%, against a bar of 9% and 39% for predicting no change", "least_change_taken_as_resolved": "26%"}, "mean bond length": {"bar": "missed, with an error in a change of 2.7% among films, against a bar of 2% and 22% for predicting no change", "least_change_taken_as_resolved": "4%"}, "mean coordination number": {"bar": "missed, with an error in a change of 13% (15% among films), against a bar of 10% and 69% for predicting no change", "least_change_taken_as_resolved": "17%"}}}, "atoms_in_the_cell": {"Hf": 3, "O": 71, "Si": 10, "Ta": 18}, "density_g_per_cm3": 6.479, "youngs_modulus_gpa": 107.675, "mean_coordination": 5.452, "mean_bond_length_angstrom": 1.907, "formation_energy_ev_per_atom": -3.078, "static_dielectric_constant": 13.469, "refractive_index": 1.963, "tauc_gap_ev": 4.841, "bulk_modulus_gpa": 85.92, "shear_modulus_gpa": 41.698, "electronic_dielectric_constant": 3.722, "hse06_gap_between_levels_at_gamma_ev": 4.794, "failures": [], "structure_from_the_learned_potential": {"cubic_cell_side_angstrom": 11.027, "positions_angstrom": {"Hf": [[6.563, 8.345, 1.086], [10.092, 7.093, 5.804], [0.584, 10.43, 6.529]], "O": [[4.753, 0.85, 3.077], [7.609, 9.108, 2.543], [2.152, 1.087, 2.354], [0.771, 10.664, 0.486], [0.648, 10.319, 8.576], [4.155, 0.834, 0.44], [4.765, 8.467, 5.761], [6.564, 6.231, 1.268], [1.18, 3.897, 1.505], [2.706, 3.15, 10.648], [7.944, 3.069, 8.747], [9.692, 0.198, 7.081], [7.411, 10.936, 7.401], [7.338, 4.851, 6.027], [10.642, 5.357, 10.609], [8.986, 7.015, 1.287], [8.338, 0.922, 1.018], [4.644, 10.819, 7.498], [3.319, 5.414, 8.626], [4.77, 4.606, 0.266], [7.612, 5.268, 3.524], [0.455, 0.328, 4.579], [0.817, 3.313, 8.728], [4.893, 7.065, 10.205], [7.576, 1.422, 3.679], [3.134, 7.503, 4.035], [0.703, 1.891, 6.436], [10.232, 9.548, 2.637], [8.779, 10.269, 4.698], [2.254, 4.002, 6.659], [2.492, 10.634, 6.26], [9.48, 2.071, 5.28], [11.02, 8.209, 10.727], [5.594, 3.942, 9.256], [10.133, 5.14, 2.324], [1.053, 6.759, 2.241], [8.682, 0.78, 9.574], [10.222, 2.754, 10.858], [1.893, 9.517, 2.706], [0.224, 5.755, 4.964], [6.878, 5.793, 8.41], [2.02, 5.553, 10.922], [4.886, 4.131, 6.85], [9.095, 7.737, 4.267], [7.339, 8.241, 6.622], [3.191, 10.138, 9.764], [5.907, 9.09, 8.535], [2.629, 4.732, 3.322], [9.343, 6.752, 7.663], [5.223, 1.368, 9.275], [6.268, 10.941, 5.243], [5.448, 6.201, 4.606], [5.742, 3.578, 4.18], [3.705, 6.313, 1.676], [2.527, 8.215, 0.3], [6.463, 2.453, 0.241], [4.148, 1.61, 5.631], [4.067, 2.883, 1.781], [3.408, 6.281, 6.261], [0.543, 3.154, 4.117], [2.003, 7.923, 8.875], [6.109, 9.926, 10.959], [10.2, 1.301, 2.731], [7.388, 7.39, 10.246], [7.859, 4.58, 10.929], [4.793, 8.698, 1.993], [8.428, 3.214, 1.895], [6.875, 2.22, 6.232], [8.844, 9.24, 8.792], [0.2, 8.598, 6.092], [2.792, 1.71, 7.887]], "Si": [[6.488, 4.974, 4.642], [0.018, 1.874, 4.905], [4.196, 7.076, 5.129], [1.619, 2.76, 7.456], [3.494, 0.709, 6.811], [8.912, 9.14, 3.486], [3.68, 1.286, 1.935], [8.65, 1.669, 2.417], [3.508, 4.926, 7.101], [8.745, 10.783, 8.373]], "Ta": [[8.198, 0.74, 5.693], [4.979, 10.55, 9.632], [3.034, 6.802, 9.907], [10.785, 6.771, 0.833], [0.744, 4.881, 3.385], [4.706, 2.657, 10.64], [6.229, 5.594, 10.332], [7.862, 7.613, 8.386], [0.612, 10.872, 2.379], [3.082, 4.567, 1.432], [5.641, 1.719, 4.489], [0.738, 3.78, 10.585], [5.963, 9.571, 6.638], [6.699, 3.82, 7.557], [8.31, 2.341, 10.676], [1.361, 9.488, 10.067], [3.072, 8.053, 2.217], [8.25, 5.192, 1.776]]}}, "structure_relaxed_by_dft": {"cubic_cell_side_angstrom": 11.012, "positions_angstrom": {"Hf": [[6.483, 8.304, 1.064], [10.046, 7.051, 5.794], [0.57, 10.397, 6.491]], "O": [[4.732, 0.841, 3.039], [7.595, 9.053, 2.492], [2.133, 1.107, 2.327], [0.77, 10.627, 0.487], [0.624, 10.311, 8.53], [4.114, 0.832, 0.394], [4.756, 8.502, 5.657], [6.574, 6.192, 1.272], [1.149, 3.84, 1.509], [2.684, 3.193, 10.635], [7.944, 3.057, 8.737], [9.692, 0.223, 7.047], [7.417, 10.901, 7.349], [7.364, 4.835, 6.007], [10.483, 5.274, 10.606], [9.018, 6.979, 1.291], [8.258, 0.891, 1.008], [4.674, 10.818, 7.463], [3.477, 5.505, 8.771], [4.734, 4.627, 0.225], [7.623, 5.243, 3.505], [0.443, 0.363, 4.577], [0.765, 3.248, 8.75], [4.985, 7.167, 10.339], [7.575, 1.432, 3.676], [3.114, 7.33, 4.022], [0.758, 1.93, 6.448], [10.226, 9.524, 2.627], [8.753, 10.25, 4.658], [2.276, 4.092, 6.822], [2.482, 10.621, 6.271], [9.489, 2.106, 5.267], [10.989, 8.174, 10.653], [5.626, 3.906, 9.255], [10.139, 5.109, 2.353], [1.047, 6.768, 2.246], [8.637, 0.762, 9.548], [10.158, 2.679, 10.862], [1.899, 9.539, 2.79], [0.234, 5.737, 4.973], [6.829, 5.793, 8.378], [1.833, 5.545, 10.881], [4.892, 4.145, 6.892], [9.074, 7.705, 4.246], [7.346, 8.211, 6.579], [3.169, 10.16, 9.677], [5.907, 9.05, 8.494], [2.664, 4.755, 3.228], [9.33, 6.703, 7.66], [5.301, 1.353, 9.258], [6.265, 10.946, 5.21], [5.464, 6.187, 4.618], [5.734, 3.572, 4.176], [3.549, 6.377, 1.364], [2.494, 8.357, 0.373], [6.418, 2.482, 0.313], [4.121, 1.617, 5.607], [4.068, 2.883, 1.734], [3.487, 6.337, 6.366], [0.599, 3.155, 4.115], [2.09, 7.875, 9.001], [6.077, 9.896, 10.942], [10.173, 1.283, 2.658], [7.435, 7.352, 10.235], [7.827, 4.554, 10.893], [4.756, 8.626, 2.065], [8.423, 3.198, 1.86], [6.861, 2.212, 6.209], [8.851, 9.216, 8.737], [0.157, 8.565, 6.08], [2.836, 1.725, 7.905]], "Si": [[6.502, 4.958, 4.627], [0.054, 1.914, 4.946], [4.209, 7.056, 5.143], [1.653, 2.778, 7.502], [3.495, 0.712, 6.804], [8.888, 9.103, 3.452], [3.662, 1.285, 1.897], [8.614, 1.655, 2.39], [3.558, 4.998, 7.239], [8.744, 10.763, 8.338]], "Ta": [[8.21, 0.746, 5.657], [4.976, 10.526, 9.588], [3.107, 6.816, 10.152], [10.802, 6.737, 0.783], [0.751, 4.889, 3.379], [4.715, 2.653, 10.6], [6.232, 5.584, 10.302], [7.853, 7.587, 8.366], [0.58, 10.889, 2.365], [3.033, 4.531, 1.353], [5.616, 1.704, 4.461], [0.662, 3.755, 10.583], [5.975, 9.549, 6.596], [6.707, 3.79, 7.52], [8.259, 2.322, 10.655], [1.354, 9.473, 10.02], [2.99, 8.067, 2.279], [8.253, 5.182, 1.755]]}}, "run_times": ["melt and quench on the learned potential PET-MAD-S 1.6 (with VASP's single points, to correct its pressure), 6 runs (98 to 102 atoms): 7,074 to 8,466 s each on 4 vCPUs (AMD EPYC).", "r²SCAN+rVV10 relaxation in VASP, 6 runs (98 to 102 atoms): 439 to 2,203 s each on 16 vCPUs (AMD EPYC).", "r²SCAN response to a field in VASP, 4 runs (98 to 102 atoms): 2,095 to 3,814 s each on 16 vCPUs (AMD EPYC).", "r²SCAN+rVV10 force constants in VASP, 4 runs (98 to 102 atoms): 851 to 990 s each on 16 vCPUs (AMD EPYC).", "r²SCAN+rVV10 elastic constants in VASP, with no result: 1,662 s on 16 vCPUs (AMD EPYC).", "HSE06 levels in VASP, 4 runs (98 to 102 atoms): 224 to 435 s each on 16 vCPUs (AMD EPYC).", "r²SCAN optical spectrum in VASP, 4 runs (98 to 102 atoms): 825 to 1,119 s each on 16 vCPUs (AMD EPYC).", "r²SCAN+rVV10 elastic constants in VASP, 5 runs (98 to 102 atoms): 1,368 to 1,551 s each on 16 vCPUs (AMD EPYC)."]}